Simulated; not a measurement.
{"material": "amorphous Ba₀.₅Zr₀.₅O₁.₂₉N₀.₁₄ on 4H-SiC", "family": "amorphous insulators on GaN and silicon carbide", "design": {"channel": "4H-SiC", "host": "Zr", "guest": "Ba", "share": 0.5, "nitrogen": 0.1}, "what": "one periodic stack of amorphous Ba₀.₅Zr₀.₅O₁.₂₉N₀.₁₄ and 4H-SiC(0001), with two interfaces", "formula": "Ba18Zr18C120H24N6O57Si120", "method": "Quenched from the melt with the learned potential PET-MAD, and partly relaxed in r²SCAN with the channel's inner planes held. The barriers use this stack's line-up, HSE06 edges for the channel, and dielectric-dependent PBE0 edges for the vibrating glass. The channel is two mirrored halves, whose backs are capped with hydrogen and face each other across a gap.", "check_against_measurements": {"summary": "Barriers for holes were compared with 18 photoemission values from three groups, mostly of simple oxides on GaN. A change of insulator within one group's values was 0.63 eV off, against 1.03 eV for predicting no change, but among the metal oxides alone it was hardly better than predicting no change. Barriers for electrons failed the same check (1.6 eV off, no better than no change), and oxynitrides, the interface's own dipole and the other properties are unchecked.", "properties": {"barrier for holes": {"bar": "missed, with an error in a change of 0.63 eV, where 0.5 was allowed and predicting no change gives 1.03", "least_change_taken_as_resolved": "0.65 eV"}}, "failed": {"barrier for electrons": "an error in a change of 1.63 eV, against a bar of 0.50 and 1.60 for predicting no change"}}, "known_limit": "Against 12 measured cases on GaN and SiC, ten of this method's conduction edges were within about 0.8 eV, as often high as low. MgO's was about 3 eV too low, and that of an oxide of Al and Ti 1.5 eV too high. So a change in the barrier for electrons between insulators was no better than predicting none.", "caveats": ["By our own rule, a cell is partly crystallised if its cations' strongest Bragg peak is over half a perfect crystal's. Glassy ones have 0.15 to 0.4 of it, and some lie between.", "The hybrid's gaps of these glasses can miss those of real films by about 2 eV either way. Silica's is 9.9 eV against a measured 8.9 (Afanas'ev and Stesmans, 2000), and MgO's barriers on GaN are 2.3 eV for holes and 0.1 for electrons, against a measured 1.2 and 2.8 (Supardan and colleagues, 2019)."], "quench_ps": 13.8, "partly_crystallised": false, "strongest_bragg_peak_of_the_cations": 0.265, "barriers_ev": {"electrons": -0.365, "holes": 1.701}, "r2scan_gap_at_one_k_point_ev": 1.288, "largest_force_left_ev_angstrom": 0.224, "structure_from_learned_potential": {"lattice_angstrom": [[9.228, 5.328, 0.0], [-9.228, 5.328, 0.0], [0.0, 0.0, 47.855]], "sites_fractional": [["Si", 0.0025, 0.5039, 0.5644], ["Si", 0.1591, 0.8284, 0.5736], ["Si", 0.9986, 0.0012, 0.5642], ["Si", 0.1721, 0.3422, 0.5739], ["Si", 0.3353, 0.6712, 0.5735], ["Si", 0.3282, 0.1602, 0.5758], ["Si", 0.4993, 0.503, 0.5752], ["Si", 0.6648, 0.8337, 0.5727], ["Si", 0.5027, 0.0027, 0.5754], ["Si", 0.674, 0.3314, 0.5751], ["Si", 0.826, 0.6673, 0.5734], ["Si", 0.8355, 0.1678, 0.5733], ["C", 0.1681, 0.6695, 0.5582], ["C", 0.3298, 0.9967, 0.561], ["C", 0.1668, 0.1705, 0.5603], ["C", 0.3352, 0.5023, 0.5595], ["C", 0.5013, 0.8367, 0.5597], ["C", 0.5011, 0.3319, 0.5629], ["C", 0.6633, 0.6663, 0.5593], ["C", 0.8322, 0.0016, 0.5587], ["C", 0.6704, 0.1679, 0.5597], ["C", 0.8338, 0.5035, 0.5599], ["C", 0.9952, 0.8324, 0.5592], ["C", 0.002, 0.3351, 0.5599], ["Si", 0.1683, 0.6681, 0.5191], ["Si", 0.3336, 0.9998, 0.5212], ["Si", 0.1684, 0.1685, 0.5198], ["Si", 0.3346, 0.5008, 0.5205], ["Si", 0.5001, 0.8338, 0.5207], ["Si", 0.5001, 0.3324, 0.5218], ["Si", 0.6648, 0.666, 0.5203], ["Si", 0.8316, 0.9998, 0.5191], ["Si", 0.6664, 0.1665, 0.5207], ["Si", 0.832, 0.5001, 0.5196], ["Si", 0.999, 0.8325, 0.5193], ["Si", 0.0005, 0.3332, 0.5195], ["C", 0.1667, 0.5, 0.507], ["C", 0.3333, 0.8333, 0.507], ["C", 0.1667, 1.0, 0.507], ["C", 0.3333, 0.3333, 0.507], ["C", 0.5, 0.6667, 0.507], ["C", 0.5, 0.1667, 0.507], ["C", 0.6667, 0.5, 0.507], ["C", 0.8333, 0.8333, 0.507], ["C", 0.6667, 1.0, 0.507], ["C", 0.8333, 0.3333, 0.507], ["C", 0.0, 0.6667, 0.507], ["C", 0.0, 0.1667, 0.507], ["Si", 0.1667, 0.5, 0.4674], ["Si", 0.3333, 0.8333, 0.4674], ["Si", 0.1667, 1.0, 0.4674], ["Si", 0.3333, 0.3333, 0.4674], ["Si", 0.5, 0.6667, 0.4674], ["Si", 0.5, 0.1667, 0.4674], ["Si", 0.6667, 0.5, 0.4674], ["Si", 0.8333, 0.8333, 0.4674], ["Si", 0.6667, 1.0, 0.4674], ["Si", 0.8333, 0.3333, 0.4674], ["Si", 0.0, 0.6667, 0.4674], ["Si", 0.0, 0.1667, 0.4674], ["C", 0.1667, 0.6667, 0.4542], ["C", 0.3333, 0.0, 0.4542], ["C", 0.1667, 0.1667, 0.4542], ["C", 0.3333, 0.5, 0.4542], ["C", 0.5, 0.8333, 0.4542], ["C", 0.5, 0.3333, 0.4542], ["C", 0.6667, 0.6667, 0.4542], ["C", 0.8333, 0.0, 0.4542], ["C", 0.6667, 0.1667, 0.4542], ["C", 0.8333, 0.5, 0.4542], ["C", 0.0, 0.8333, 0.4542], ["C", 0.0, 0.3333, 0.4542], ["Si", 0.1667, 0.6667, 0.4148], ["Si", 0.3333, 0.0, 0.4148], ["Si", 0.1667, 0.1667, 0.4148], ["Si", 0.3333, 0.5, 0.4148], ["Si", 0.5, 0.8333, 0.4148], ["Si", 0.5, 0.3333, 0.4148], ["Si", 0.6667, 0.6667, 0.4148], ["Si", 0.8333, 0.0, 0.4148], ["Si", 0.6667, 0.1667, 0.4148], ["Si", 0.8333, 0.5, 0.4148], ["Si", 0.0, 0.8333, 0.4148], ["Si", 0.0, 0.3333, 0.4148], ["C", 1.0, 0.5, 0.4018], ["C", 0.1667, 0.8333, 0.4018], ["C", 0.0, 0.0, 0.4018], ["C", 0.1667, 0.3333, 0.4018], ["C", 0.3333, 0.6667, 0.4018], ["C", 0.3333, 0.1667, 0.4018], ["C", 0.5, 0.5, 0.4018], ["C", 0.6667, 0.8333, 0.4018], ["C", 0.5, 1.0, 0.4018], ["C", 0.6667, 0.3333, 0.4018], ["C", 0.8333, 0.6667, 0.4018], ["C", 0.8333, 0.1667, 0.4018], ["Si", 1.0, 0.5, 0.3622], ["Si", 0.1667, 0.8333, 0.3622], ["Si", 0.0, 0.0, 0.3622], ["Si", 0.1667, 0.3333, 0.3622], ["Si", 0.3333, 0.6667, 0.3622], ["Si", 0.3333, 0.1667, 0.3622], ["Si", 0.5, 0.5, 0.3622], ["Si", 0.6667, 0.8333, 0.3622], ["Si", 0.5, 1.0, 0.3622], ["Si", 0.6667, 0.3333, 0.3622], ["Si", 0.8333, 0.6667, 0.3622], ["Si", 0.8333, 0.1667, 0.3622], ["C", 0.1667, 0.6667, 0.349], ["C", 0.3333, 0.0, 0.349], ["C", 0.1667, 0.1667, 0.349], ["C", 0.3333, 0.5, 0.349], ["C", 0.5, 0.8333, 0.349], ["C", 0.5, 0.3333, 0.349], ["C", 0.6667, 0.6667, 0.349], ["C", 0.8333, 0.0, 0.349], ["C", 0.6667, 0.1667, 0.349], ["C", 0.8333, 0.5, 0.349], ["C", 0.0, 0.8333, 0.349], ["C", 0.0, 0.3333, 0.349], ["H", 0.1667, 0.6667, 0.3267], ["H", 0.3333, 0.0, 0.3267], ["H", 0.1667, 0.1667, 0.3267], ["H", 0.3333, 0.5, 0.3267], ["H", 0.5, 0.8333, 0.3267], ["H", 0.5, 0.3333, 0.3267], ["H", 0.6667, 0.6667, 0.3267], ["H", 0.8333, 0.0, 0.3267], ["H", 0.6667, 0.1667, 0.3267], ["H", 0.8333, 0.5, 0.3267], ["H", 0.0, 0.8333, 0.3267], ["H", 0.0, 0.3333, 0.3267], ["Si", 0.0018, 0.507, 0.0004], ["Si", 0.1604, 0.8368, 0.9987], ["Si", 0.9964, 0.0065, 0.9974], ["Si", 0.1669, 0.335, 0.0019], ["Si", 0.3352, 0.6689, 0.9999], ["Si", 0.3383, 0.1662, 0.9991], ["Si", 0.5025, 0.4961, 0.9978], ["Si", 0.6652, 0.8354, 0.9987], ["Si", 0.4984, 0.9972, 0.9996], ["Si", 0.6829, 0.3203, 0.9998], ["Si", 0.83, 0.6674, 0.9986], ["Si", 0.8224, 0.1876, 0.001], ["C", 0.1683, 0.672, 0.0127], ["C", 0.3305, 0.9981, 0.0124], ["C", 0.1686, 0.1679, 0.0123], ["C", 0.3357, 0.5007, 0.0127], ["C", 0.4988, 0.8318, 0.0131], ["C", 0.5079, 0.3312, 0.011], ["C", 0.6653, 0.6671, 0.0121], ["C", 0.8314, 0.01, 0.0108], ["C", 0.6546, 0.156, 0.0175], ["C", 0.8344, 0.5027, 0.0126], ["C", 0.9945, 0.8369, 0.0122], ["C", 0.002, 0.34, 0.0134], ["Si", 0.1672, 0.6681, 0.0523], ["Si", 0.3331, 0.9998, 0.0521], ["Si", 0.167, 0.1662, 0.0522], ["Si", 0.3344, 0.5006, 0.0524], ["Si", 0.5, 0.8333, 0.0524], ["Si", 0.5022, 0.3327, 0.0516], ["Si", 0.6664, 0.6667, 0.0519], ["Si", 0.8327, 0.0021, 0.0515], ["Si", 0.6642, 0.1645, 0.0546], ["Si", 0.8331, 0.5007, 0.0523], ["Si", 0.9988, 0.8342, 0.0519], ["Si", 0.0002, 0.3344, 0.0529], ["C", 0.1667, 0.5, 0.0657], ["C", 0.3333, 0.8333, 0.0657], ["C", 0.1667, 1.0, 0.0657], ["C", 0.3333, 0.3333, 0.0657], ["C", 0.5, 0.6667, 0.0657], ["C", 0.5, 0.1667, 0.0657], ["C", 0.6667, 0.5, 0.0657], ["C", 0.8333, 0.8333, 0.0657], ["C", 0.6667, 1.0, 0.0657], ["C", 0.8333, 0.3333, 0.0657], ["C", 0.0, 0.6667, 0.0657], ["C", 0.0, 0.1667, 0.0657], ["Si", 0.1667, 0.5, 0.1052], ["Si", 0.3333, 0.8333, 0.1052], ["Si", 0.1667, 1.0, 0.1052], ["Si", 0.3333, 0.3333, 0.1052], ["Si", 0.5, 0.6667, 0.1052], ["Si", 0.5, 0.1667, 0.1052], ["Si", 0.6667, 0.5, 0.1052], ["Si", 0.8333, 0.8333, 0.1052], ["Si", 0.6667, 1.0, 0.1052], ["Si", 0.8333, 0.3333, 0.1052], ["Si", 0.0, 0.6667, 0.1052], ["Si", 0.0, 0.1667, 0.1052], ["C", 0.1667, 0.6667, 0.1184], ["C", 0.3333, 0.0, 0.1184], ["C", 0.1667, 0.1667, 0.1184], ["C", 0.3333, 0.5, 0.1184], ["C", 0.5, 0.8333, 0.1184], ["C", 0.5, 0.3333, 0.1184], ["C", 0.6667, 0.6667, 0.1184], ["C", 0.8333, 0.0, 0.1184], ["C", 0.6667, 0.1667, 0.1184], ["C", 0.8333, 0.5, 0.1184], ["C", 0.0, 0.8333, 0.1184], ["C", 0.0, 0.3333, 0.1184], ["Si", 0.1667, 0.6667, 0.1579], ["Si", 0.3333, 0.0, 0.1579], ["Si", 0.1667, 0.1667, 0.1579], ["Si", 0.3333, 0.5, 0.1579], ["Si", 0.5, 0.8333, 0.1579], ["Si", 0.5, 0.3333, 0.1579], ["Si", 0.6667, 0.6667, 0.1579], ["Si", 0.8333, 0.0, 0.1579], ["Si", 0.6667, 0.1667, 0.1579], ["Si", 0.8333, 0.5, 0.1579], ["Si", 0.0, 0.8333, 0.1579], ["Si", 0.0, 0.3333, 0.1579], ["C", 1.0, 0.5, 0.1709], ["C", 0.1667, 0.8333, 0.1709], ["C", 0.0, 0.0, 0.1709], ["C", 0.1667, 0.3333, 0.1709], ["C", 0.3333, 0.6667, 0.1709], ["C", 0.3333, 0.1667, 0.1709], ["C", 0.5, 0.5, 0.1709], ["C", 0.6667, 0.8333, 0.1709], ["C", 0.5, 1.0, 0.1709], ["C", 0.6667, 0.3333, 0.1709], ["C", 0.8333, 0.6667, 0.1709], ["C", 0.8333, 0.1667, 0.1709], ["Si", 1.0, 0.5, 0.2105], ["Si", 0.1667, 0.8333, 0.2105], ["Si", 0.0, 0.0, 0.2105], ["Si", 0.1667, 0.3333, 0.2105], ["Si", 0.3333, 0.6667, 0.2105], ["Si", 0.3333, 0.1667, 0.2105], ["Si", 0.5, 0.5, 0.2105], ["Si", 0.6667, 0.8333, 0.2105], ["Si", 0.5, 1.0, 0.2105], ["Si", 0.6667, 0.3333, 0.2105], ["Si", 0.8333, 0.6667, 0.2105], ["Si", 0.8333, 0.1667, 0.2105], ["C", 0.1667, 0.6667, 0.2236], ["C", 0.3333, 0.0, 0.2236], ["C", 0.1667, 0.1667, 0.2236], ["C", 0.3333, 0.5, 0.2236], ["C", 0.5, 0.8333, 0.2236], ["C", 0.5, 0.3333, 0.2236], ["C", 0.6667, 0.6667, 0.2236], ["C", 0.8333, 0.0, 0.2236], ["C", 0.6667, 0.1667, 0.2236], ["C", 0.8333, 0.5, 0.2236], ["C", 0.0, 0.8333, 0.2236], ["C", 0.0, 0.3333, 0.2236], ["H", 0.1667, 0.6667, 0.246], ["H", 0.3333, 0.0, 0.246], ["H", 0.1667, 0.1667, 0.246], ["H", 0.3333, 0.5, 0.246], ["H", 0.5, 0.8333, 0.246], ["H", 0.5, 0.3333, 0.246], ["H", 0.6667, 0.6667, 0.246], ["H", 0.8333, 0.0, 0.246], ["H", 0.6667, 0.1667, 0.246], ["H", 0.8333, 0.5, 0.246], ["H", 0.0, 0.8333, 0.246], ["H", 0.0, 0.3333, 0.246], ["O", 0.2521, 0.3348, 0.91], ["O", 0.4974, 0.4857, 0.9643], ["Zr", 0.1861, 0.1747, 0.9426], ["O", 0.6534, 0.7835, 0.7897], ["O", 0.622, 0.7393, 0.7112], ["O", 0.9948, 0.3415, 0.9156], ["O", 0.6619, 0.8363, 0.965], ["N", 0.7603, 0.9962, 0.6638], ["Zr", 0.4956, 0.5201, 0.6923], ["Ba", 0.9289, 0.5537, 0.642], ["O", 0.1145, 0.7922, 0.6054], ["O", 0.3483, 0.3873, 0.6638], ["Zr", 0.397, 0.0568, 0.796], ["O", 0.1768, 0.3497, 0.6078], ["Zr", 0.6834, 0.3629, 0.8087], ["Zr", 0.1432, 0.7259, 0.7793], ["Ba", 0.5434, 0.6554, 0.9284], ["O", 0.021, 0.5266, 0.9656], ["O", 0.3468, 0.9492, 0.8688], ["N", 0.1932, 0.607, 0.8062], ["O", 0.0398, 0.2246, 0.7956], ["O", 0.5283, 0.9891, 0.8157], ["O", 0.1562, 0.6289, 0.7463], ["O", 0.3471, 0.9132, 0.7653], ["N", 0.7741, 0.2724, 0.9724], ["Zr", 0.5706, 0.8691, 0.6853], ["O", 0.2976, 0.1455, 0.609], ["O", 0.5277, 0.0375, 0.6698], ["Ba", 0.3256, 0.8996, 0.9279], ["O", 0.6894, 0.0549, 0.7216], ["O", 0.1777, 0.552, 0.6613], ["O", 0.8131, 0.8221, 0.9106], ["O", 0.3599, 0.7952, 0.7024], ["O", 0.9157, 0.8431, 0.6519], ["Ba", 0.5091, 0.2975, 0.6417], ["O", 0.6018, 0.2017, 0.8922], ["O", 0.1456, 0.0284, 0.9113], ["O", 0.3285, 0.6597, 0.9648], ["Zr", 0.1671, 0.5929, 0.7025], ["Zr", 0.5521, 0.0665, 0.8607], ["Zr", 0.3187, 0.5286, 0.6344], ["Zr", 0.1416, 0.4152, 0.8853], ["O", 0.8515, 0.3339, 0.8106], ["Zr", 0.8196, 0.754, 0.7962], ["O", 0.1439, 0.8392, 0.9648], ["O", 0.5205, 0.2235, 0.8325], ["Ba", 0.085, 0.7408, 0.8603], ["O", 0.923, 0.6612, 0.7741], ["N", 0.0015, 0.0202, 0.9611], ["O", 0.9322, 0.8998, 0.827], ["Ba", 0.8959, 0.9972, 0.8742], ["O", 0.5069, 0.6943, 0.6583], ["O", 0.3236, 0.5188, 0.7155], ["O", 0.5934, 0.2362, 0.7755], ["O", 0.1747, 0.3283, 0.8489], ["Ba", 0.7595, 0.0799, 0.7785], ["O", 0.6749, 0.5681, 0.6657], ["Zr", 0.1582, 0.4976, 0.9443], ["O", 0.8084, 0.2838, 0.6649], ["Zr", 0.7179, 0.7334, 0.6373], ["Ba", 0.4758, 0.7378, 0.8314], ["O", 0.4968, 0.5157, 0.6094], ["O", 0.0324, 0.4732, 0.8584], ["O", 0.2591, 0.6017, 0.906], ["O", 0.5255, 0.3728, 0.7125], ["Ba", 0.1742, 0.2856, 0.7377], ["Ba", 0.7477, 0.0669, 0.9386], ["O", 0.0123, 0.648, 0.6957], ["Zr", 0.0668, 0.4048, 0.8208], ["N", 0.3197, 0.6699, 0.6077], ["Ba", 0.8163, 0.4743, 0.7278], ["Ba", 0.9048, 0.8453, 0.7035], ["Zr", 0.0934, 0.0647, 0.7993], ["Ba", 0.3467, 0.2137, 0.8751], ["O", 0.6372, 0.9409, 0.8687], ["O", 0.9887, 0.3694, 0.7162], ["O", 0.5074, 0.9984, 0.9658], ["Zr", 0.6943, 0.1094, 0.6363], ["O", 0.8305, 0.6645, 0.9638], ["O", 0.3368, 0.1638, 0.9643], ["O", 0.8585, 0.1647, 0.6067], ["O", 0.1849, 0.9156, 0.8084], ["O", 0.0148, 0.705, 0.9114], ["Ba", 0.0631, 0.118, 0.64], ["Zr", 0.9656, 0.8258, 0.9361], ["O", 0.6893, 0.8465, 0.606], ["O", 0.7117, 0.3402, 0.6082], ["Ba", 0.7919, 0.4359, 0.9295], ["O", 0.71, 0.5589, 0.8162], ["N", 0.5219, 0.0209, 0.61], ["Zr", 0.8582, 0.1768, 0.6949], ["O", 0.9593, 0.9475, 0.7706], ["O", 0.2917, 0.1719, 0.7833], ["Ba", 0.4457, 0.7226, 0.751], ["O", 0.8057, 0.6567, 0.6068], ["Ba", 0.2982, 0.8553, 0.6414], ["O", 0.1631, 0.3382, 0.9665], ["O", 0.0157, 0.1241, 0.6993], ["Ba", 0.4588, 0.0938, 0.7187]]}, "structure_after_r2scan": {"lattice_angstrom": [[9.228, 5.328, 0.0], [-9.228, 5.328, 0.0], [0.0, 0.0, 47.855]], "sites_fractional": [["Si", 0.0028, 0.503, 0.5648], ["Si", 0.1628, 0.8315, 0.5737], ["Si", 0.9988, 0.9993, 0.5641], ["Si", 0.1701, 0.3364, 0.5737], ["Si", 0.3331, 0.6656, 0.5742], ["Si", 0.3312, 0.1608, 0.5749], ["Si", 0.5003, 0.5007, 0.5749], ["Si", 0.6654, 0.8325, 0.5739], ["Si", 0.5026, 0.0008, 0.5761], ["Si", 0.6733, 0.3333, 0.5744], ["Si", 0.828, 0.6665, 0.5731], ["Si", 0.8342, 0.1664, 0.5733], ["C", 0.1687, 0.6692, 0.5588], ["C", 0.3327, 0.9974, 0.5608], ["C", 0.1671, 0.1678, 0.5599], ["C", 0.3343, 0.4991, 0.5598], ["C", 0.5006, 0.8337, 0.5607], ["C", 0.5012, 0.332, 0.5619], ["C", 0.6643, 0.6665, 0.5598], ["C", 0.8317, 0.9994, 0.5591], ["C", 0.669, 0.1668, 0.5601], ["C", 0.8348, 0.5031, 0.5593], ["C", 0.9969, 0.8314, 0.5591], ["C", 0.0014, 0.3336, 0.56], ["Si", 0.1684, 0.668, 0.5194], ["Si", 0.3342, 0.9997, 0.5212], ["Si", 0.1682, 0.1677, 0.5196], ["Si", 0.3343, 0.5002, 0.5207], ["Si", 0.5, 0.833, 0.5212], ["Si", 0.5001, 0.3323, 0.5216], ["Si", 0.665, 0.6664, 0.5206], ["Si", 0.8313, 0.9991, 0.5193], ["Si", 0.6661, 0.1661, 0.5209], ["Si", 0.8325, 0.5003, 0.5195], ["Si", 0.9994, 0.8325, 0.5193], ["Si", 0.0002, 0.3332, 0.5196], ["C", 0.1667, 0.5, 0.507], ["C", 0.3333, 0.8333, 0.507], ["C", 0.1667, 1.0, 0.507], ["C", 0.3333, 0.3333, 0.507], ["C", 0.5, 0.6667, 0.507], ["C", 0.5, 0.1667, 0.507], ["C", 0.6667, 0.5, 0.507], ["C", 0.8333, 0.8333, 0.507], ["C", 0.6667, 1.0, 0.507], ["C", 0.8333, 0.3333, 0.507], ["C", 0.0, 0.6667, 0.507], ["C", 0.0, 0.1667, 0.507], ["Si", 0.1667, 0.5, 0.4674], ["Si", 0.3333, 0.8333, 0.4674], ["Si", 0.1667, 1.0, 0.4674], ["Si", 0.3333, 0.3333, 0.4674], ["Si", 0.5, 0.6667, 0.4674], ["Si", 0.5, 0.1667, 0.4674], ["Si", 0.6667, 0.5, 0.4674], ["Si", 0.8333, 0.8333, 0.4674], ["Si", 0.6667, 1.0, 0.4674], ["Si", 0.8333, 0.3333, 0.4674], ["Si", 0.0, 0.6667, 0.4674], ["Si", 0.0, 0.1667, 0.4674], ["C", 0.1667, 0.6667, 0.4542], ["C", 0.3333, 0.0, 0.4542], ["C", 0.1667, 0.1667, 0.4542], ["C", 0.3333, 0.5, 0.4542], ["C", 0.5, 0.8333, 0.4542], ["C", 0.5, 0.3333, 0.4542], ["C", 0.6667, 0.6667, 0.4542], ["C", 0.8333, 0.0, 0.4542], ["C", 0.6667, 0.1667, 0.4542], ["C", 0.8333, 0.5, 0.4542], ["C", 0.0, 0.8333, 0.4542], ["C", 0.0, 0.3333, 0.4542], ["Si", 0.1667, 0.6667, 0.4148], ["Si", 0.3333, 0.0, 0.4148], ["Si", 0.1667, 0.1667, 0.4148], ["Si", 0.3333, 0.5, 0.4148], ["Si", 0.5, 0.8333, 0.4148], ["Si", 0.5, 0.3333, 0.4148], ["Si", 0.6667, 0.6667, 0.4148], ["Si", 0.8333, 0.0, 0.4148], ["Si", 0.6667, 0.1667, 0.4148], ["Si", 0.8333, 0.5, 0.4148], ["Si", 0.0, 0.8333, 0.4148], ["Si", 0.0, 0.3333, 0.4148], ["C", 1.0, 0.5, 0.4018], ["C", 0.1667, 0.8333, 0.4018], ["C", 0.0, 0.0, 0.4018], ["C", 0.1667, 0.3333, 0.4018], ["C", 0.3333, 0.6667, 0.4018], ["C", 0.3333, 0.1667, 0.4018], ["C", 0.5, 0.5, 0.4018], ["C", 0.6667, 0.8333, 0.4018], ["C", 0.5, 1.0, 0.4018], ["C", 0.6667, 0.3333, 0.4018], ["C", 0.8333, 0.6667, 0.4018], ["C", 0.8333, 0.1667, 0.4018], ["Si", 1.0, 0.5, 0.3622], ["Si", 0.1667, 0.8333, 0.3622], ["Si", 0.0, 0.0, 0.3622], ["Si", 0.1667, 0.3333, 0.3622], ["Si", 0.3333, 0.6667, 0.3622], ["Si", 0.3333, 0.1667, 0.3622], ["Si", 0.5, 0.5, 0.3622], ["Si", 0.6667, 0.8333, 0.3622], ["Si", 0.5, 1.0, 0.3622], ["Si", 0.6667, 0.3333, 0.3622], ["Si", 0.8333, 0.6667, 0.3622], ["Si", 0.8333, 0.1667, 0.3622], ["C", 0.1667, 0.6667, 0.349], ["C", 0.3333, 0.0, 0.349], ["C", 0.1667, 0.1667, 0.349], ["C", 0.3333, 0.5, 0.349], ["C", 0.5, 0.8333, 0.349], ["C", 0.5, 0.3333, 0.349], ["C", 0.6667, 0.6667, 0.349], ["C", 0.8333, 0.0, 0.349], ["C", 0.6667, 0.1667, 0.349], ["C", 0.8333, 0.5, 0.349], ["C", 0.0, 0.8333, 0.349], ["C", 0.0, 0.3333, 0.349], ["H", 0.1667, 0.6667, 0.3267], ["H", 0.3333, 0.0, 0.3267], ["H", 0.1667, 0.1667, 0.3267], ["H", 0.3333, 0.5, 0.3267], ["H", 0.5, 0.8333, 0.3267], ["H", 0.5, 0.3333, 0.3267], ["H", 0.6667, 0.6667, 0.3267], ["H", 0.8333, 0.0, 0.3267], ["H", 0.6667, 0.1667, 0.3267], ["H", 0.8333, 0.5, 0.3267], ["H", 0.0, 0.8333, 0.3267], ["H", 0.0, 0.3333, 0.3267], ["Si", 0.0013, 0.5048, 0.0009], ["Si", 0.1622, 0.8353, 0.9993], ["Si", 0.9972, 0.0046, 0.9972], ["Si", 0.1681, 0.3352, 0.0015], ["Si", 0.3345, 0.6669, 0.0001], ["Si", 0.3376, 0.1651, 0.9995], ["Si", 0.5036, 0.4952, 0.9981], ["Si", 0.6641, 0.8326, 0.9986], ["Si", 0.4994, 0.9965, 0.0002], ["Si", 0.6805, 0.3188, 0.0007], ["Si", 0.8311, 0.6665, 0.9994], ["Si", 0.8219, 0.1851, 0.0014], ["C", 0.1683, 0.6702, 0.0128], ["C", 0.3315, 0.9978, 0.0126], ["C", 0.1685, 0.1674, 0.0121], ["C", 0.3364, 0.4999, 0.0126], ["C", 0.4986, 0.8301, 0.0131], ["C", 0.5069, 0.3299, 0.0113], ["C", 0.6658, 0.6662, 0.0123], ["C", 0.831, 0.0078, 0.0103], ["C", 0.655, 0.155, 0.0179], ["C", 0.8339, 0.5011, 0.0129], ["C", 0.996, 0.836, 0.0123], ["C", 0.0022, 0.3379, 0.0134], ["Si", 0.1672, 0.6677, 0.0524], ["Si", 0.3332, 0.9996, 0.0522], ["Si", 0.1669, 0.1662, 0.0522], ["Si", 0.3345, 0.5004, 0.0523], ["Si", 0.4998, 0.8327, 0.0524], ["Si", 0.5021, 0.3324, 0.0518], ["Si", 0.6663, 0.6665, 0.0519], ["Si", 0.8326, 0.0019, 0.0514], ["Si", 0.664, 0.1641, 0.0549], ["Si", 0.8329, 0.5004, 0.0525], ["Si", 0.999, 0.8341, 0.052], ["Si", 0.0004, 0.3339, 0.0529], ["C", 0.1667, 0.5, 0.0657], ["C", 0.3333, 0.8333, 0.0657], ["C", 0.1667, 1.0, 0.0657], ["C", 0.3333, 0.3333, 0.0657], ["C", 0.5, 0.6667, 0.0657], ["C", 0.5, 0.1667, 0.0657], ["C", 0.6667, 0.5, 0.0657], ["C", 0.8333, 0.8333, 0.0657], ["C", 0.6667, 1.0, 0.0657], ["C", 0.8333, 0.3333, 0.0657], ["C", 0.0, 0.6667, 0.0657], ["C", 0.0, 0.1667, 0.0657], ["Si", 0.1667, 0.5, 0.1052], ["Si", 0.3333, 0.8333, 0.1052], ["Si", 0.1667, 1.0, 0.1052], ["Si", 0.3333, 0.3333, 0.1052], ["Si", 0.5, 0.6667, 0.1052], ["Si", 0.5, 0.1667, 0.1052], ["Si", 0.6667, 0.5, 0.1052], ["Si", 0.8333, 0.8333, 0.1052], ["Si", 0.6667, 1.0, 0.1052], ["Si", 0.8333, 0.3333, 0.1052], ["Si", 0.0, 0.6667, 0.1052], ["Si", 0.0, 0.1667, 0.1052], ["C", 0.1667, 0.6667, 0.1184], ["C", 0.3333, 0.0, 0.1184], ["C", 0.1667, 0.1667, 0.1184], ["C", 0.3333, 0.5, 0.1184], ["C", 0.5, 0.8333, 0.1184], ["C", 0.5, 0.3333, 0.1184], ["C", 0.6667, 0.6667, 0.1184], ["C", 0.8333, 0.0, 0.1184], ["C", 0.6667, 0.1667, 0.1184], ["C", 0.8333, 0.5, 0.1184], ["C", 0.0, 0.8333, 0.1184], ["C", 0.0, 0.3333, 0.1184], ["Si", 0.1667, 0.6667, 0.1579], ["Si", 0.3333, 0.0, 0.1579], ["Si", 0.1667, 0.1667, 0.1579], ["Si", 0.3333, 0.5, 0.1579], ["Si", 0.5, 0.8333, 0.1579], ["Si", 0.5, 0.3333, 0.1579], ["Si", 0.6667, 0.6667, 0.1579], ["Si", 0.8333, 0.0, 0.1579], ["Si", 0.6667, 0.1667, 0.1579], ["Si", 0.8333, 0.5, 0.1579], ["Si", 0.0, 0.8333, 0.1579], ["Si", 0.0, 0.3333, 0.1579], ["C", 1.0, 0.5, 0.1709], ["C", 0.1667, 0.8333, 0.1709], ["C", 0.0, 0.0, 0.1709], ["C", 0.1667, 0.3333, 0.1709], ["C", 0.3333, 0.6667, 0.1709], ["C", 0.3333, 0.1667, 0.1709], ["C", 0.5, 0.5, 0.1709], ["C", 0.6667, 0.8333, 0.1709], ["C", 0.5, 1.0, 0.1709], ["C", 0.6667, 0.3333, 0.1709], ["C", 0.8333, 0.6667, 0.1709], ["C", 0.8333, 0.1667, 0.1709], ["Si", 1.0, 0.5, 0.2105], ["Si", 0.1667, 0.8333, 0.2105], ["Si", 0.0, 0.0, 0.2105], ["Si", 0.1667, 0.3333, 0.2105], ["Si", 0.3333, 0.6667, 0.2105], ["Si", 0.3333, 0.1667, 0.2105], ["Si", 0.5, 0.5, 0.2105], ["Si", 0.6667, 0.8333, 0.2105], ["Si", 0.5, 1.0, 0.2105], ["Si", 0.6667, 0.3333, 0.2105], ["Si", 0.8333, 0.6667, 0.2105], ["Si", 0.8333, 0.1667, 0.2105], ["C", 0.1667, 0.6667, 0.2236], ["C", 0.3333, 0.0, 0.2236], ["C", 0.1667, 0.1667, 0.2236], ["C", 0.3333, 0.5, 0.2236], ["C", 0.5, 0.8333, 0.2236], ["C", 0.5, 0.3333, 0.2236], ["C", 0.6667, 0.6667, 0.2236], ["C", 0.8333, 0.0, 0.2236], ["C", 0.6667, 0.1667, 0.2236], ["C", 0.8333, 0.5, 0.2236], ["C", 0.0, 0.8333, 0.2236], ["C", 0.0, 0.3333, 0.2236], ["H", 0.1667, 0.6667, 0.246], ["H", 0.3333, 0.0, 0.246], ["H", 0.1667, 0.1667, 0.246], ["H", 0.3333, 0.5, 0.246], ["H", 0.5, 0.8333, 0.246], ["H", 0.5, 0.3333, 0.246], ["H", 0.6667, 0.6667, 0.246], ["H", 0.8333, 0.0, 0.246], ["H", 0.6667, 0.1667, 0.246], ["H", 0.8333, 0.5, 0.246], ["H", 0.0, 0.8333, 0.246], ["H", 0.0, 0.3333, 0.246], ["O", 0.2899, 0.33, 0.9084], ["O", 0.5036, 0.4822, 0.9645], ["Zr", 0.1884, 0.1745, 0.9423], ["O", 0.6546, 0.7423, 0.7923], ["O", 0.6088, 0.6837, 0.7135], ["O", 0.015, 0.3095, 0.9171], ["O", 0.6602, 0.8318, 0.9647], ["N", 0.754, 0.925, 0.6649], ["Zr", 0.486, 0.4753, 0.6911], ["Ba", 0.9213, 0.5255, 0.6415], ["O", 0.129, 0.8091, 0.6062], ["O", 0.3403, 0.3499, 0.6616], ["Zr", 0.4063, 0.0153, 0.7966], ["O", 0.1712, 0.3306, 0.6076], ["Zr", 0.6973, 0.3299, 0.8084], ["Zr", 0.1441, 0.6755, 0.7823], ["Ba", 0.5462, 0.6486, 0.9285], ["O", 0.0143, 0.519, 0.966], ["O", 0.3551, 0.9192, 0.87], ["N", 0.2067, 0.5562, 0.8057], ["O", 0.0393, 0.165, 0.798], ["O", 0.537, 0.9506, 0.8173], ["O", 0.1329, 0.5837, 0.747], ["O", 0.3554, 0.8624, 0.7677], ["N", 0.7709, 0.269, 0.973], ["Zr", 0.5652, 0.822, 0.6882], ["O", 0.3071, 0.1473, 0.6082], ["O", 0.5299, 0.9851, 0.6708], ["Ba", 0.3371, 0.9043, 0.9295], ["O", 0.694, 0.0083, 0.7216], ["O", 0.1776, 0.5228, 0.6613], ["O", 0.8193, 0.7968, 0.9102], ["O", 0.3535, 0.751, 0.7057], ["O", 0.9235, 0.8041, 0.6533], ["Ba", 0.5138, 0.2537, 0.642], ["O", 0.6008, 0.1769, 0.8928], ["O", 0.1485, 0.0179, 0.9122], ["O", 0.3251, 0.6565, 0.9648], ["Zr", 0.1637, 0.5468, 0.7025], ["Zr", 0.5596, 0.0395, 0.8617], ["Zr", 0.3186, 0.5027, 0.6333], ["Zr", 0.1564, 0.3882, 0.8867], ["O", 0.8545, 0.2831, 0.8132], ["Zr", 0.8137, 0.7016, 0.7997], ["O", 0.1488, 0.8368, 0.9653], ["O", 0.5305, 0.1865, 0.8314], ["Ba", 0.0959, 0.699, 0.8654], ["O", 0.9138, 0.5864, 0.7831], ["N", 0.0034, 0.0158, 0.9608], ["O", 0.9369, 0.8525, 0.8281], ["Ba", 0.907, 0.9729, 0.8739], ["O", 0.4978, 0.6559, 0.6597], ["O", 0.3128, 0.4707, 0.7154], ["O", 0.6051, 0.1974, 0.7756], ["O", 0.174, 0.2822, 0.851], ["Ba", 0.7609, 0.0325, 0.7797], ["O", 0.6732, 0.541, 0.6656], ["Zr", 0.155, 0.5007, 0.944], ["O", 0.8125, 0.2167, 0.6624], ["Zr", 0.7218, 0.7171, 0.6391], ["Ba", 0.4809, 0.7063, 0.8338], ["O", 0.5004, 0.512, 0.6091], ["O", 0.0436, 0.4363, 0.8583], ["O", 0.2564, 0.5853, 0.905], ["O", 0.4942, 0.3147, 0.711], ["Ba", 0.1884, 0.229, 0.735], ["Ba", 0.7553, 0.0645, 0.9387], ["O", 0.9989, 0.5914, 0.6965], ["Zr", 0.0722, 0.3545, 0.8218], ["N", 0.3128, 0.6509, 0.6087], ["Ba", 0.8373, 0.4275, 0.733], ["Ba", 0.8927, 0.7883, 0.7036], ["Zr", 0.0949, 0.006, 0.7984], ["Ba", 0.3538, 0.1885, 0.8746], ["O", 0.6477, 0.9189, 0.8715], ["O", 0.9889, 0.3178, 0.7158], ["O", 0.5137, 0.0008, 0.9666], ["Zr", 0.6896, 0.0379, 0.635], ["O", 0.8334, 0.6639, 0.9647], ["O", 0.3348, 0.1612, 0.9645], ["O", 0.8518, 0.1564, 0.6066], ["O", 0.1964, 0.8745, 0.8104], ["O", 0.0233, 0.6841, 0.9149], ["Ba", 0.0805, 0.0902, 0.6391], ["Zr", 0.9752, 0.8198, 0.9371], ["O", 0.6874, 0.849, 0.6081], ["O", 0.7075, 0.3505, 0.6073], ["Ba", 0.7735, 0.4293, 0.9334], ["O", 0.6915, 0.5095, 0.8198], ["N", 0.5185, 0.0101, 0.6113], ["Zr", 0.8622, 0.1254, 0.6939], ["O", 0.9581, 0.8772, 0.771], ["O", 0.2905, 0.1149, 0.7805], ["Ba", 0.4354, 0.6635, 0.7533], ["O", 0.8135, 0.6603, 0.6066], ["Ba", 0.2931, 0.8238, 0.6426], ["O", 0.1674, 0.3418, 0.966], ["O", 0.0205, 0.0739, 0.6976], ["Ba", 0.4617, 0.0462, 0.7202]]}, "definitions": "The barrier for holes is the channel's valence edge less the insulator's, and that for electrons is the insulator's conduction edge less the channel's. By our own rule, the glass's valence edge passes over one filled level for every 20 anions, which in oxides usually puts it 0.2 to 0.7 eV under the highest, and with nitrogen can put it further. Its conduction edge passes over up to as many empty levels that are spread over fewer than ten atoms.", "run_times": ["r²SCAN and HSE06 on the channel's crystal (8 atoms): 8 s on 16 vCPUs (Intel Xeon).", "melt, quench and vibrations of the glass with PET-MAD, 6 runs (97 atoms): 1,529 to 1,583 s each on 4 vCPUs (AMD EPYC).", "r²SCAN relaxation of the glass in the DFT code, 6 runs (97 atoms): 245 to 844 s each on 16 vCPUs (AMD EPYC, Intel Xeon).", "levels of the glass in the DFT code, once with HSE06 and twice with dielectric-dependent PBE0, 6 runs (97 atoms): 289 to 445 s each on 16 vCPUs (AMD EPYC).", "melt and quench of the insulator on the channel with PET-MAD, 10 runs (267 atoms): 1,017 to 1,585 s each on 16 vCPUs (AMD EPYC).", "r²SCAN relaxation of the stack in the DFT code, 10 runs (363 atoms): 269 to 613 s each on 16 vCPUs (AMD EPYC, Intel Xeon)."]}